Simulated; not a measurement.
{"formula": "ScInS2", "space_group": "R-3m", "property": "point defect", "of": {"defect": "S on In's site"}, "method": {"name": "r²SCAN supercell at one k-point, searched from several starting structures in PBEsol, corrected for its size, and set against HSE06's band edges", "program": "VASP 6.6.1, with our DFT code for the band edges and the permittivity, and pydefect 0.10.1 for the correction"}, "notes": ["Charges from +3 to +1 were calculated, in a supercell of 48 atoms whose images lie 10.8 Å apart. There, at one mean-value k-point, away from Γ, VASP relaxed eleven defect structures with PBEsol, and then, with r²SCAN, the best at each charge that the defect held. A relaxation stops, often at its first step in the second functional, once it is predicted to gain under 4 meV more in the first or 8 meV in the second, and that gain is counted. One that runs out of steps may have up to 50 meV left. The size correction (after Kumagai and Oba) uses a static permittivity of 44 to 119 by axis."], "caution": "Some of these results are doubtful; see the notes after them.", "structure": {"cell": {"a": 3.753, "c": 22.289}, "sites": [["Sc", "3a", 0, 0, 0], ["In", "3b", 0, 0, 0.5], ["S", "6c", 0, 0, 0.2691]], "relaxed_in": "r²SCAN", "starting_structure": "a calculated one from the Alexandria database"}, "values": {"host_band_gap_eV": 0.83, "stable_charges": [1, 0], "further_charges_may_be_stable": true, "transition_levels": [{"charges": "+1/0", "above_valence_band_eV": null, "below_conduction_band_eV": null}], "formation_energy_with_fermi_level_at_valence_band_top_eV": {"+2": 2.99, "+1": 2.29, "0": null}, "formation_energy_with_fermi_level_in_mid_gap_eV": 2.71, "growth_for_these_energies": {"favours_the_defect": "most", "chemical_potentials_from_elements_at_0_K_eV": {"S": -1.41, "In": 0.0}, "in_equilibrium_with": ["the phases into which the crystal would decompose, in its place", "elemental In", "solid InS (structure by analogy)"]}}, "ground_state": {"method": "r²SCAN", "program": "our DFT code", "energy_above_hull_meV_per_atom": 49, "magnetic_order": "none"}, "notes_on_the_results": {"notes": ["Aligned by the mean electrostatic potential, HSE06's valence-band top lies 0.18 eV below r²SCAN's, and its conduction-band bottom 0.04 eV above r²SCAN's, whose gap is 0.62 eV with the supercell's settings. Unless it is said below, a deep level stays put while those edges move, so its depth changes by that edge's shift.", "The level (+1/0) isn't settled: at a charge of 0, not every starting structure settled in the search for a distortion that traps its electron. It isn't known whether the defect can turn negative.", "At a charge of +1, it has 2 S at 2.08 to 3.03 Å and 3 In at 2.48 to 3.14 Å, where In had 6 S at 3.15 Å and 6 In at 3.75 Å (of which 3 In are now 4.52 to 5.42 Å away and 4 S are now 3.69 to 4.87 Å away), and lies 1.8 Å off the site.", "These energies put the crystal 49 meV per atom above its competing phases of other formulas, so it is taken as level with them, which narrows the chemical potentials' range or fixes them.", "These further numbers aren't settled. With a calculated band mass of 0.85 free-electron masses, a hydrogen-like model would bind the electron at a charge of 0 by under 0.01 eV.", "These numbers aren't settled, and are only for information. With the Fermi level at the valence-band top, the formation energy came out at 3.12 eV or less at a charge of 0. A bound isn't a run's energy, but that of the next charge with a weakly bound carrier added.", "With the Fermi level at the valence-band top, the formation energy is 3.64 eV at a charge of +3. By these runs that charge is never stable, and in a larger cell the defect may not keep it.", "At a charge of +2, where it isn't stable, the last carriers may be the band's own, which only so small a cell holds near the defect. Only the nearest neighbours are listed, so longer bonds may be left out.", "The remaining notes are on the crystal's structure and ground state.", "Another structure of this formula, one built by analogy with a form of TlScS₂, in space group P6_3/mmc, lies 7 meV per atom below the crystal.", "At its size, the gap in r²SCAN is typically 20 to 40% too narrow, by our tests, and can be under half the real one."], "on_the_method": {"known_error": "This sort of defect wasn't checked systematically, but donors' levels deeper than 0.1 eV were 0.4 eV from measured ones on average, and anion vacancies' 0.6 eV; formation energies were 0.5 eV off for Schottky and Frenkel pairs, nearly all in halides, and a like calculation of neutral oxygen vacancies was 0.8 eV off."}}, "run_times": {"this_property": ["Our DFT code, r²SCAN single point, 2 runs (4 atoms): 4 s (100 k-points) and 4 s (400 k-points) on 4 vCPUs (Intel Xeon).", "Our DFT code, HSE06 single point with band energies (4 atoms, 196 k-points, bands at 2 k-points): 23 s on 16 vCPUs (Intel Xeon).", "Our DFT code, r²SCAN single point with band energies (4 atoms, 256 k-points, bands at 4 k-points): 4 s on 4 vCPUs (Intel Xeon).", "Our DFT code, r²SCAN DFPT Γ-point phonons, permittivity and Born charges with their ground state (4 atoms, 196 k-points, further k-points of its own for the field's response): 45 s on 4 vCPUs (Intel Xeon).", "Our DFT code, r²SCAN DFPT Γ-point phonons with their ground state (4 atoms, 722 k-points): 26 s on 16 vCPUs (Intel Xeon).", "pydefect, finite-size charge corrections, 14 runs: 2 to 3 s each on 4 vCPUs, summing to 35 s.", "Its runs, timed or not, include those on the perfect crystal, and any on an element, but not those behind its hull of competing phases."]}}